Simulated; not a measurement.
{"title": "CH₃* + H* → CH₄(g), at the two atoms of one dimer (Ge–CH₃ and Sn–H) on otherwise Cl-covered Ge(001)-2×1", "sort": "recombinative desorption", "process": "epitaxy on Ge from the vapour, or its doping, pretreatment or contamination", "equation": "CH₃* + H* → CH₄(g)", "surface": "Cl-covered Ge(001)-2×1: rows of dimers, eight to a cell. Each dangling bond bears Cl, except at the reacting site. The site is the two atoms of one dimer (Ge and Sn), of which the first bears CH₃ and the second H. In the equation, * marks a group on the surface.", "series": [{"series": "recombinative desorption, as the reaction changes (crystal: Ge; face: (001)-2×1; cover of the other sites: Cl; site: the two atoms of one dimer; site's atoms: Ge and Sn)", "what_changes": "the reaction", "here": "CH₃* + H* → CH₄(g), at the two atoms of one dimer (Ge–CH₃ and Sn–H)"}, {"series": "recombinative desorption, as the site's atoms change (reaction: CH₃* + H* → CH₄(g); crystal: Ge; face: (001)-2×1; cover of the other sites: Cl; site: the two atoms of one dimer)", "what_changes": "the site's atoms", "here": "at the two atoms of one dimer (Ge–CH₃ and Sn–H)"}, {"series": "recombinative desorption, as the cover of the other sites changes (reaction: CH₃* + H* → CH₄(g); crystal: Ge; face: (001)-2×1; at the two atoms of one dimer (Ge–CH₃ and Sn–H))", "what_changes": "the cover of the other sites", "here": "Cl"}], "method": {"slab": "The slab has 7 atomic layers, and was built at the bulk's r²SCAN+rVV10 lattice constants. Its lowest two layers are held, as is the underside's ending of H. The top's reconstruction and cover were chosen, and weren't tested against others. For this record DFT relaxed all but the 64 held atoms of the slab's 163 (SnGe₁₁₁CH₃₆Cl₁₄), in a periodic cell of 16.00 by 16.00 Å at 90° (2.56 nm²) that is 25 Å high.", "dft": "Plane-wave PAW DFT in our DFT code, with a cutoff of 510 eV (around which the plane waves fade out), the single k-point (0.25, 0.25), Gaussian smearing of 0.02 eV and a dipole correction. Each gas is one molecule in a box, at the same cutoff. Structures were converged on r²SCAN+rVV10's own forces, to 0.03 eV/Å unless a doubt says otherwise, by our optimiser, in which a learned potential only chooses the next point. Each energy is then a single point with a search for lower electronic states, magnetic ones included. The values in HSE06-D3(BJ), rev-vdW-DF2 and RPBE are such single points on r²SCAN+rVV10's structures, and not those methods' own minima or saddles. RPBE has no dispersion term, so can put a state that dispersion binds, as it does a large adsorbed molecule, far too high.", "search": "Paths were searched with the potential PET-MAD (PET-MAD-S 1.6, learned from r²SCAN without spin), with D3(BJ) added. From 2 choices of reacting atoms it relaxed 193 poses with the bonds half made, tried to climb from 7 of them to saddles, and drove the bonds from 20 other starts, and found 13 paths, repeats included. One of the lowest paths was then tried in DFT. Each saddle has a negative curvature in DFT, and was followed down on both sides. A lower path, or another reaction altogether, may exist.", "clusters": "A value “on a cluster” is the slab's in HSE06-D3(BJ), plus the named method's less HSE06-D3(BJ)'s on CH16Ge8Sn, which is cut from each structure around the reacting atoms, with H on its 12 cut bonds. A gas is its own cluster. Those runs are our DFT code's, all-electron and scalar-relativistic, with the functionals in x2c-TZVPPall with added diffuse functions, and with no counterpoise correction. Whatever the cluster leaves out, such as most of a molecule's binding by dispersion, stays the hybrid's. As a test of the cut, the change from r²SCAN+rVV10 to HSE06-D3(BJ) in the barrier differs by 0.04 eV between cluster and slab, or 2% of that value.", "zero_point_terms": "They are harmonic, from the vibrations of 11 atoms at and around the reacting bonds, with all the others held. Each is for r²SCAN+rVV10's own states, and needn't suit a method whose value is between others.", "warnings": "The optimiser's points go through the program's interface for dynamics, which can warn of a trajectory's energy whenever the search jumps to an unrelated structure. A real change of electronic state at a given structure shows against its single point, and is then listed as a doubt."}, "known_errors": ["This sort of step missed our check against measurements. Against 6 measured barriers to the desorption of H₂ from Si, Ge and diamond, and of HCl and HBr from Ge, with zero-point terms added and the lowest of our mechanisms for each, r²SCAN+rVV10 was off by 0.33 eV on average (15% of their mean size), and too high in 4. On the same structures the error was 0.34 eV (15%) in HSE06-D3(BJ), 0.43 eV (19%) in rev-vdW-DF2, 0.49 eV (21%) in RPBE. Of 8 differences over 0.3 eV between those cases, r²SCAN+rVV10 had the right sign in 8, and was off by 0.63 eV (39%) on average. Most of the references rest on desorption peaks with an assumed prefactor, and are uncertain by about 15%. The largest misses, on diamond, are each for one mechanism. ", "In 94 random steps of this kind, a second search with two to four times the tries found a path more than 0.1 eV lower, or one with no barrier, in 6, where barriers averaged 1.0 eV. Six slower ones hadn't ended, and neither search can find a mechanism that wasn't among its routes.", "On our structures, mostly of non-metals, VASP's single points repeated 133 of r²SCAN+rVV10's barriers to 0.008 eV on average (1% of their mean size), and 159 reaction energies to 0.012 eV (1%). A finer k-mesh moved such values by under 0.01 eV on average (under 1%), and by 0.17 eV at most.", "Energies are electronic ones, extrapolated to no smearing, with no zero-point, thermal or entropy terms and no spin–orbit coupling. They hold for this slab and coverage, and the slab's size wasn't varied for this case."], "doubts": ["Some of these results are doubtful; see the notes after them."], "reacting_bonds": {"site_and_mechanism": "the two groups join and leave", "bonds_to_form": ["C160–H159"], "bonds_to_break": ["Ge11–C160", "Sn12–H159"], "pairs_that_the_search_drew_together": ["Ge11–H159"]}, "outcome": "One saddle was found on the path.", "values": [{"quantity": "barrier", "definition": "The energy of the saddle less that of the surface before the step. The path itself starts 0.26 eV above the latter, and no barrier between those two was calculated.", "eV": {"r²SCAN+rVV10": 1.92, "HSE06-D3(BJ)": 1.94, "rev-vdW-DF2": 1.65, "RPBE": 1.75, "ωB97M-V on a cluster": 2.17}, "agreement": "The slab's 3 methods with dispersion span 0.29 eV, or 15% of r²SCAN+rVV10's value.", "zero_point_term_to_add_eV": {"r²SCAN+rVV10": -0.05}}, {"quantity": "reverse barrier", "definition": "The energy of the saddle less that of the path's end.", "eV": {"r²SCAN+rVV10": 1.46, "HSE06-D3(BJ)": 1.54, "rev-vdW-DF2": 1.58, "RPBE": 1.71, "ωB97M-V on a cluster": 1.65}, "agreement": "The slab's 3 methods with dispersion span 0.12 eV, or 8% of r²SCAN+rVV10's value.", "zero_point_term_to_add_eV": {"r²SCAN+rVV10": -0.12}}, {"quantity": "reaction energy", "definition": "The energy of the products apart less that of the surface before the step. It's negative where the step releases energy. The surface after is the lowest of 3 relaxed forms.", "eV": {"r²SCAN+rVV10": 0.72, "HSE06-D3(BJ)": 0.7, "rev-vdW-DF2": 0.3, "RPBE": -0.08, "ωB97M-V on a cluster": 0.83}, "agreement": "The slab's 3 methods with dispersion agree on the sign, and span 0.42 eV, or 58% of r²SCAN+rVV10's value. RPBE, without dispersion, has the opposite sign to r²SCAN+rVV10.", "zero_point_term_to_add_eV": {"r²SCAN+rVV10": 0.04}}, {"quantity": "reaction energy before anything leaves", "definition": "The energy of the path's end less that of the surface before the step.", "eV": {"r²SCAN+rVV10": 0.46, "HSE06-D3(BJ)": 0.4, "rev-vdW-DF2": 0.07, "RPBE": 0.04, "ωB97M-V on a cluster": 0.52}, "agreement": "The slab's 3 methods with dispersion agree on the sign, and span 0.39 eV, or 85% of r²SCAN+rVV10's value. RPBE, without dispersion, has the same sign as r²SCAN+rVV10.", "zero_point_term_to_add_eV": {"r²SCAN+rVV10": 0.06}}, {"quantity": "desorption energy of what leaves", "definition": "The energy of the products apart less that of the path's end. It includes the surface's relaxation afterwards, and no barrier to it was searched for.", "eV": {"r²SCAN+rVV10": 0.26, "HSE06-D3(BJ)": 0.31, "rev-vdW-DF2": 0.23, "RPBE": -0.12, "ωB97M-V on a cluster": 0.31}, "agreement": "The slab's 3 methods with dispersion agree on the sign, and span 0.08 eV, or 31% of r²SCAN+rVV10's value. RPBE, without dispersion, has the opposite sign to r²SCAN+rVV10.", "zero_point_term_to_add_eV": {"r²SCAN+rVV10": -0.03}}], "rate_constants": {"about": "log₁₀ of rates in s⁻¹ over one saddle at one site, by harmonic transition-state theory. Each takes its method's energies, and r²SCAN+rVV10's quantum vibrations of the atoms that the zero-point terms cover, with those under 50 cm⁻¹ raised to that. The spread is that of the methods with dispersion. It isn't the whole error, since tunnelling, other paths, anharmonic motion and the other atoms' entropy are left out. None is given where a barrier is too low for the theory, or from a molecule that the method binds by under 3kT. They haven't been checked against measurements, and aren't rates of growth or etching.", "tables": [{"of": "From the surface before the step over the saddle.", "rates": [{"celsius": 300, "log10_per_second": {"r²SCAN+rVV10": -3.3, "HSE06-D3(BJ)": -3.5, "rev-vdW-DF2": -1.0, "RPBE": -1.8, "ωB97M-V on a cluster": -5.6}, "spread_in_decades": 4.6}, {"celsius": 400, "log10_per_second": {"r²SCAN+rVV10": -0.9, "HSE06-D3(BJ)": -1.0, "rev-vdW-DF2": 1.2, "RPBE": 0.5, "ωB97M-V on a cluster": -2.7}, "spread_in_decades": 3.9}, {"celsius": 500, "log10_per_second": {"r²SCAN+rVV10": 1.0, "HSE06-D3(BJ)": 0.9, "rev-vdW-DF2": 2.7, "RPBE": 2.1, "ωB97M-V on a cluster": -0.7}, "spread_in_decades": 3.4}]}, {"of": "Backwards from the path's end over the saddle. The molecule can desorb instead, so this doesn't rank gases by how readily they react.", "rates": [{"celsius": 300, "log10_per_second": {"r²SCAN+rVV10": -0.5, "HSE06-D3(BJ)": -1.2, "rev-vdW-DF2": -1.5, "RPBE": null, "ωB97M-V on a cluster": -2.2}, "spread_in_decades": 1.7}, {"celsius": 400, "log10_per_second": {"r²SCAN+rVV10": 1.3, "HSE06-D3(BJ)": 0.7, "rev-vdW-DF2": 0.4, "RPBE": null, "ωB97M-V on a cluster": -0.2}, "spread_in_decades": 1.5}, {"celsius": 500, "log10_per_second": {"r²SCAN+rVV10": 2.6, "HSE06-D3(BJ)": 2.0, "rev-vdW-DF2": null, "RPBE": null, "ωB97M-V on a cluster": 1.3}}]}]}, "states": {"about": "All of these are r²SCAN+rVV10's, unless a key names another method. An atom's number is its place in the cell, and a bonded neighbour is any atom within about 1.3 times the sum of the covalent radii, which at a saddle can be a mere contact. Energies count from the surface before the step, with any arriving gas far away. An imaginary wavenumber is from DFT's curvature along a direction that the optimiser's model gave, so its size is a lower limit. Stiff vibrations are the harmonic ones above 1300 cm⁻¹, of the atoms around the reacting bonds alone. Bader's charges are left out where their basins were doubtful, and on a slab with covalent bonds between like atoms, where their signs can mislead. Löwdin's are on another scale, and are too positive by the electrons that their orbitals miss, as their mean shows. A slab's gap and edges are those of the whole thin slab at its k-points, surface states and underside included, so they aren't the material's own. Those points omit Γ, so they can overstate even the slab's gap, and serve only to compare states. Where a molecule has no bound empty level, its LUMO is a state of its box. The dipole is the whole cell's, and is positive where its positive end is on top.", "in_order": [{"state": "the surface before the step", "is": "a minimum", "energy_eV": 0.0, "lengths_Å": {"C160–H159": 4.27, "Ge11–C160": 1.96, "Sn12–H159": 1.71, "Ge11–H159": 3.75}, "stiff_vibrations_per_cm": [1435, 1447, 1901, 3053, 3147, 3151], "bonded_neighbours_Å": {"Ge11": "C160 1.96, Ge23 2.45, Ge27 2.45, Sn12 2.68", "Sn12": "H159 1.71, Ge28 2.62, Ge24 2.62, Ge11 2.68", "H159": "Sn12 1.71", "C160": "H161 1.09, H163 1.09, H162 1.09, Ge11 1.96"}, "loewdin_charges_e": {"Ge11": 0.26, "Sn12": 0.37, "H159": -0.03, "C160": -0.66, "mean of all atoms": 0.03}, "gap_eV": {"r²SCAN+rVV10": 1.75, "HSE06-D3(BJ)": 2.15}, "band_edges_from_the_vacuum_eV": {"r²SCAN+rVV10": {"highest_filled": -6.39, "lowest_empty": -4.64}, "HSE06-D3(BJ)": {"highest_filled": -6.64, "lowest_empty": -4.49}}, "dipole_e_Å": -1.74}, {"state": "the path's start", "is": "a minimum", "energy_eV": 0.26, "lengths_Å": {"C160–H159": 2.8, "Ge11–C160": 1.94, "Sn12–H159": 2.05, "Ge11–H159": 1.63}, "other_bonds_since_the_reactants": "Ge11–Sn12 parted"}, {"state": "the saddle", "is": "a saddle", "energy_eV": 1.92, "lengths_Å": {"C160–H159": 1.57, "Ge11–C160": 2.18, "Sn12–H159": 2.33, "Ge11–H159": 1.63}, "angles_deg": {"Ge11–C160–H159": 48, "Sn12–H159–C160": 179}, "imaginary_wavenumber_per_cm": 1239, "stiff_vibrations_per_cm": [1420, 1450, 1684, 3031, 3119, 3160], "bonded_neighbours_Å": {"Ge11": "H159 1.63, C160 2.18, Ge23 2.43, Ge27 2.43, Sn12 2.97", "Sn12": "Ge28 2.71, Ge24 2.71, Ge11 2.97", "H159": "Ge11 1.63", "C160": "H162 1.09, H161 1.09, H163 1.09, Ge11 2.18"}, "loewdin_charges_e": {"Ge11": 0.2, "Sn12": 0.18, "H159": 0.17, "C160": -0.6, "mean of all atoms": 0.03}, "gap_eV": {"r²SCAN+rVV10": 1.72, "HSE06-D3(BJ)": 2.11}, "dipole_e_Å": -1.66}, {"state": "the path's end", "is": "a minimum", "energy_eV": 0.46, "lengths_Å": {"C160–H159": 1.09, "Ge11–C160": 3.06, "Sn12–H159": 3.49, "Ge11–H159": 2.7}, "stiff_vibrations_per_cm": [1314, 1339, 1530, 1539, 2988, 3074, 3125, 3166], "bonded_neighbours_Å": {"Ge11": "Ge23 2.44, Ge27 2.44, Sn12 2.78", "Sn12": "Ge24 2.73, Ge28 2.73, Ge11 2.78", "H159": "C160 1.09", "C160": "H162 1.09, H161 1.09, H159 1.09, H163 1.10"}, "loewdin_charges_e": {"Ge11": 0.21, "Sn12": 0.22, "H159": 0.2, "C160": -0.62, "mean of all atoms": 0.03}, "gap_eV": {"r²SCAN+rVV10": 1.29, "HSE06-D3(BJ)": 1.69}, "dipole_e_Å": -1.72}, {"state": "the surface after the step", "is": "a minimum", "bonded_neighbours_Å": {"Ge11": "Ge23 2.43, Ge27 2.43, Sn12 2.77", "Sn12": "Ge28 2.73, Ge24 2.73, Ge11 2.77"}, "loewdin_charges_e": {"Ge11": 0.2, "Sn12": 0.24, "mean of all atoms": 0.03}, "gap_eV": {"r²SCAN+rVV10": 1.04, "HSE06-D3(BJ)": 1.45}, "band_edges_from_the_vacuum_eV": {"r²SCAN+rVV10": {"highest_filled": -6.41, "lowest_empty": -5.37}, "HSE06-D3(BJ)": {"highest_filled": -6.65, "lowest_empty": -5.2}}, "dipole_e_Å": -1.84}, {"state": "the leaving gas", "is": "a molecule of CH₄", "lengths_Å": {"C160–H159": 1.09}, "bonded_neighbours_Å": {"H159": "C160 1.09", "C160": "H162 1.09, H161 1.09, H163 1.09, H159 1.09"}, "loewdin_charges_e": {"H159": 0.21, "C160": -0.65, "mean of all atoms": 0.04}, "homo_lumo_gap_eV": {"r²SCAN+rVV10": 9.74, "HSE06-D3(BJ)": 10.18}}]}, "structures": {"about": "Positions in Å of the reacting groups and the atoms that hold them, with the vacuum along +z. The slab is periodic in its plane, so two bonded atoms may be printed a cell apart. The minima and saddles are r²SCAN+rVV10's.", "the path's start": "Ge11 8.29 8.00 15.46; Sn12 11.91 8.00 16.10; Ge23 8.08 6.01 14.07; Ge24 11.94 6.12 14.14; Ge27 8.08 9.99 14.07; Ge28 11.94 9.88 14.14; H159 9.88 8.00 15.82; C160 7.45 8.00 17.22; H161 7.78 7.11 17.76; H162 7.74 8.90 17.75; H163 6.37 7.97 17.10", "the saddle": "Ge11 8.69 8.00 15.21; Sn12 11.53 8.00 16.05; Ge23 8.11 5.95 14.04; Ge24 11.89 6.12 14.13; Ge27 8.11 10.05 14.04; Ge28 11.89 9.89 14.13; H159 9.29 8.00 16.72; C160 7.80 8.00 17.20; H161 8.01 7.11 17.78; H162 7.97 8.93 17.74; H163 6.76 7.97 16.87", "the path's end": "Ge11 9.01 8.00 15.13; Sn12 11.62 8.00 16.11; Ge23 8.08 6.01 14.07; Ge24 11.92 6.13 14.15; Ge27 8.08 9.99 14.08; Ge28 11.92 9.88 14.15; H159 8.56 8.01 17.80; C160 7.47 8.01 17.77; H161 7.10 7.14 18.31; H162 7.11 8.94 18.22; H163 7.07 7.96 16.75"}, "notes_on_the_results": {"doubts": ["As relaxed, the path's start differs from the surface as it was built and described: it has gained 1 Ge–H bond and has lost 1 Ge–Sn bond."]}, "run_times": ["relaxations with the learned potential PET-MAD and D3(BJ) (163 atoms): 31 s on 8 vCPUs (Intel Xeon).", "search for the step's paths with the learned potential PET-MAD and D3(BJ) (163 atoms): 2,029 s on 16 vCPUs (Intel Xeon).", "r²SCAN+rVV10 relaxation in our DFT code, with the learned potential PET-MAD choosing the steps, 4 runs (158 to 163 atoms): 250 to 604 s each on 16 vCPUs (Intel Xeon).", "r²SCAN+rVV10 single point in our DFT code, with a search for lower electronic states, 8 runs (158 to 163 atoms): 245 to 4,251 s each on 16 vCPUs (AMD EPYC, AMD EPYC 9755, Intel Xeon).", "r²SCAN+rVV10 search for saddles and their ends in our DFT code, with the learned potential PET-MAD choosing the steps (163 atoms): 2,047 s on 16 vCPUs (Intel Xeon).", "r²SCAN+rVV10 relaxation of a molecule in our DFT code, with the learned potential PET-MAD choosing the steps (5 atoms): 14 s on 8 vCPUs (AMD EPYC).", "r²SCAN+rVV10 single point of a molecule in our DFT code, with a search for lower electronic states (5 atoms): 41 s on 8 vCPUs (Intel Xeon).", "rev-vdW-DF2 single point of a molecule in our DFT code, with a search for lower electronic states (5 atoms): 11 s on 8 vCPUs (AMD EPYC).", "RPBE single point of a molecule in our DFT code, with a search for lower electronic states (5 atoms): 7 s on 8 vCPUs (AMD EPYC).", "HSE06-D3(BJ) single point of a molecule in our DFT code, with a search for lower electronic states (5 atoms): 20 s on 8 vCPUs (AMD EPYC 9755).", "rev-vdW-DF2 single point in our DFT code, with a search for lower electronic states (163 atoms): 337 s on 16 vCPUs (AMD EPYC 9755).", "RPBE single point in our DFT code, with a search for lower electronic states (163 atoms): 359 s on 16 vCPUs (AMD EPYC 9755).", "HSE06-D3(BJ) single point in our DFT code, with a search for lower electronic states (163 atoms): 42 s on one H100.", "rev-vdW-DF2 single points on 3 structures in our DFT code, with a search for lower electronic states (163 atoms): 897 s on 16 vCPUs (AMD EPYC).", "RPBE single points on 3 structures in our DFT code, with a search for lower electronic states (163 atoms): 1,293 s on 16 vCPUs (Intel Xeon Platinum 8488C).", "HSE06-D3(BJ) single points on 3 structures in our DFT code, with a search for lower electronic states (163 atoms): 123 s on one H100.", "r²SCAN+rVV10 force constants by finite differences in our DFT code, 4 runs (158 to 163 atoms): 2,054 to 5,686 s each on 16 vCPUs (AMD EPYC, AMD EPYC 9755, Intel Xeon).", "r²SCAN+rVV10 force constants by finite differences in our DFT code (5 atoms): 86 s on 8 vCPUs (AMD EPYC 9755).", "single points of a molecule or a capped cluster in HSE06-D3(BJ), ωB97M-V, r²SCAN+rVV10, in a triple-zeta basis, in our DFT code, 3 runs (26 atoms): 31 to 89 s each on 16 vCPUs (AMD EPYC, Intel Xeon).", "single points of a molecule or a capped cluster in HSE06-D3(BJ), ωB97M-V, r²SCAN+rVV10, in a triple-zeta basis, in our DFT code, 2 runs (5 to 21 atoms): 7 to 42 s each on 8 vCPUs (AMD EPYC, Intel Xeon)."]}